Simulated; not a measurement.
{"material": "amorphous N₂₇Si₂₇C₂₆H₂₀ at 2.617 g/cm³", "family": "covalent amorphous films", "design": {"base": "Si", "second": "H", "second_percent": 20, "third": "N", "third_percent": 27, "fourth": "C", "fourth_percent": 26, "packing": 94}, "nominal_atomic_percent": {"C": 26.0, "H": 20.0, "N": 27.0, "Si": 27.0}, "method": "One cell of this glass, which learned potentials quenched from the melt and DFT then relaxed. One cell's values scatter about the glass's. Springs hindered gas molecules from forming while it was hot, and where there is Si they also hinder any O from bonding to C or H. The density is an input. So fast a quench leaves far more dangling bonds than a real film has, and the composition may really crystallise or unmix. VASP then calculated the cells in r²SCAN+rVV10 at one k-point, without spin. A cell counts as relaxed if no force is over 0.15 eV/Å. A learned potential proposes how the ions follow a strain or a field, and directions in which it slides are pinned. That can leave one cell's modulus a fifth too high. The moduli are Voigt's averages, an upper bound. Neighbours are counted within 0.4 Å of the sum of their covalent radii but not across four-membered rings, and their means are over the atoms other than hydrogen. The mean bond length averages each kind of bond's median, and leaves out bonds to hydrogen. The formation energy is from the elements' crystals and molecules, whose runs had their own cutoff and k-meshes, with no correction. The electrons' responses are plain r²SCAN's. The spectrum is of independent electrons on a finer mesh, with the empty bands raised by HSE06's shift. The index is at 633 nm, from ε∞ in a finite field, with that spectrum's dispersion. A defect's absorption can pull a cell's index below √ε∞.", "check_against_measurements": {"summary": "Against measurements on deposited films, at their measured densities, this method's mean error, and its root-mean-square error in a change, were: Young's modulus 15% high and 31% (9 cases, and 4 with no value); index 31% high and 76% (10 cases, and 7 with no value); dielectric constant κ 4% low and 23% (13 cases, and 1 with no value). Over amorphous materials of all sorts, they were 1% high and 2% for 50 bond lengths, and 1% high and 13% for 53 coordination numbers. The index did no better than predicting no change. No formation energy or thermal conductivity was compared.", "properties": {"Young's modulus": {"bar": "missed, with an error in a change of 31%, against a bar of 22% and 143% for predicting no change", "least_change_taken_as_resolved": "37%"}, "dielectric constant κ": {"bar": "missed, with an error in a change of 23%, against a bar of 15% and 40% for predicting no change", "least_change_taken_as_resolved": "27%"}, "mean bond length": {"bar": "missed, with an error in a change of 2.7% among films, against a bar of 2% and 22% for predicting no change", "least_change_taken_as_resolved": "4%"}, "mean coordination number": {"bar": "missed, with an error in a change of 13% (15% among films), against a bar of 10% and 69% for predicting no change", "least_change_taken_as_resolved": "17%"}}, "failed": {"refractive index": "an error in a change of 76%, against a bar of 3.5% and 18% for predicting no change"}}, "atoms_in_the_cell": {"C": 30, "H": 23, "N": 31, "Si": 31}, "density_g_per_cm3": 2.617, "youngs_modulus_gpa": 227.539, "mean_coordination": 3.489, "mean_bond_length_angstrom": 1.742, "formation_energy_ev_per_atom": -0.381, "pressure_gpa": 0.837, "bulk_modulus_gpa": 148.947, "shear_modulus_gpa": 91.352, "failures": [], "structure_from_the_learned_potential": {"cubic_cell_side_angstrom": 10.232, "positions_angstrom": {"C": [[3.625, 5.531, 4.767], [7.358, 5.483, 6.717], [1.213, 0.001, 3.678], [4.887, 3.858, 7.432], [2.664, 8.289, 3.545], [2.225, 9.603, 2.999], [0.807, 9.729, 5.049], [7.428, 0.881, 1.808], [7.092, 2.782, 8.913], [2.604, 1.017, 1.142], [2.987, 10.182, 1.92], [4.324, 9.647, 1.629], [0.669, 1.376, 3.18], [3.868, 3.256, 6.845], [8.551, 0.996, 7.032], [7.858, 4.083, 6.646], [8.235, 3.396, 8.124], [6.913, 3.309, 1.643], [3.594, 1.697, 0.453], [0.969, 8.281, 10.125], [4.66, 6.205, 5.306], [6.317, 8.645, 2.783], [9.088, 2.201, 7.763], [6.622, 6.053, 7.711], [4.629, 2.199, 0.044], [8.054, 2.288, 1.693], [5.164, 9.308, 2.808], [9.263, 4.248, 6.005], [9.14, 4.359, 9.027], [6.476, 7.52, 7.503]], "H": [[9.172, 5.364, 8.591], [3.003, 8.39, 4.582], [6.926, 8.613, 3.666], [3.472, 7.837, 2.99], [2.38, 2.459, 9.156], [7.544, 1.949, 9.47], [6.454, 2.209, 8.249], [4.87, 0.216, 1.116], [6.126, 2.804, 2.208], [9.834, 1.945, 8.505], [5.638, 5.888, 4.969], [6.074, 9.184, 5.218], [6.564, 0.949, 2.459], [10.003, 10.08, 5.189], [7.108, 0.481, 0.84], [4.829, 9.772, 3.734], [8.566, 4.535, 9.948], [5.855, 3.533, 7.085], [8.081, 0.114, 2.248], [9.818, 4.773, 6.779], [9.212, 0.974, 0.137], [8.672, 2.412, 0.812], [1.823, 7.607, 3.489]], "N": [[3.498, 2.493, 4.223], [8.436, 2.338, 4.595], [7.056, 9.38, 5.458], [8.592, 5.46, 3.117], [1.174, 2.209, 5.898], [1.701, 4.93, 6.678], [3.889, 6.429, 7.988], [5.928, 10.195, 7.977], [6.012, 4.038, 4.041], [6.053, 6.097, 1.961], [1.631, 5.528, 9.406], [0.417, 6.563, 4.9], [4.185, 8.797, 6.208], [5.926, 1.681, 5.658], [5.979, 8.199, 10.22], [3.459, 9.2, 8.973], [3.467, 6.993, 0.707], [0.908, 3.353, 1.015], [8.644, 7.644, 1.248], [0.853, 10.133, 7.859], [7.829, 6.325, 5.647], [9.966, 0.481, 0.6], [3.502, 4.584, 2.173], [1.595, 7.625, 7.297], [0.877, 6.015, 1.735], [5.139, 4.865, 10.073], [8.448, 9.249, 9.149], [9.261, 8.375, 6.665], [1.603, 2.892, 8.649], [3.285, 0.805, 6.7], [1.335, 4.159, 3.827]], "Si": [[4.229, 8.477, 0.163], [1.751, 2.524, 4.204], [1.735, 6.792, 0.377], [5.092, 5.321, 8.458], [6.741, 8.818, 8.792], [6.938, 4.828, 2.715], [4.717, 7.353, 6.732], [0.54, 7.985, 5.949], [4.481, 5.67, 1.18], [0.917, 1.567, 1.306], [0.742, 4.037, 9.596], [1.756, 8.837, 8.632], [1.779, 5.428, 5.019], [4.261, 9.791, 7.523], [1.697, 4.481, 2.144], [7.672, 7.962, 6.211], [1.621, 0.5, 6.434], [9.614, 8.967, 0.207], [2.084, 3.335, 7.102], [9.495, 6.414, 2.023], [9.603, 2.455, 6.012], [2.205, 6.12, 7.849], [9.159, 5.629, 4.808], [5.983, 3.377, 0.011], [9.358, 9.746, 7.709], [9.134, 1.989, 3.168], [6.904, 3.037, 5.187], [4.216, 1.904, 5.731], [6.857, 0.484, 6.551], [4.207, 4.09, 3.756], [6.803, 7.619, 1.405]]}}, "structure_relaxed_by_dft": {"cubic_cell_side_angstrom": 10.232, "positions_angstrom": {"C": [[3.629, 5.552, 4.759], [7.374, 5.486, 6.729], [1.206, 10.217, 3.667], [4.907, 3.859, 7.407], [2.655, 8.261, 3.525], [2.205, 9.577, 2.98], [0.817, 9.723, 5.044], [7.368, 0.892, 1.749], [7.077, 2.785, 8.893], [2.608, 1.004, 1.133], [2.984, 10.169, 1.919], [4.331, 9.651, 1.668], [0.687, 1.369, 3.187], [3.875, 3.236, 6.856], [8.592, 1.03, 6.97], [7.869, 4.082, 6.656], [8.246, 3.401, 8.143], [6.929, 3.315, 1.627], [3.609, 1.673, 0.45], [0.96, 8.264, 10.116], [4.679, 6.18, 5.327], [6.31, 8.624, 2.812], [9.148, 2.239, 7.817], [6.649, 6.063, 7.73], [4.635, 2.188, 0.03], [8.049, 2.275, 1.647], [5.154, 9.284, 2.857], [9.271, 4.229, 6.005], [9.133, 4.379, 9.046], [6.477, 7.528, 7.508]], "H": [[9.19, 5.375, 8.583], [3.024, 8.359, 4.556], [6.902, 8.541, 3.708], [3.445, 7.808, 2.942], [2.431, 2.544, 9.189], [7.487, 1.912, 9.429], [6.407, 2.279, 8.204], [4.879, 0.23, 1.176], [6.125, 2.825, 2.189], [9.785, 1.931, 8.635], [5.645, 5.774, 5.056], [6.078, 9.201, 5.235], [6.586, 0.953, 2.505], [10.017, 10.081, 5.195], [6.905, 0.594, 0.8], [4.794, 9.695, 3.806], [8.564, 4.577, 9.972], [5.863, 3.554, 7.006], [8.023, 0.073, 2.061], [9.869, 4.742, 6.763], [9.213, 0.948, 0.143], [8.646, 2.41, 0.75], [1.81, 7.58, 3.493]], "N": [[3.491, 2.496, 4.225], [8.418, 2.374, 4.54], [7.069, 9.391, 5.456], [8.596, 5.458, 3.114], [1.181, 2.204, 5.901], [1.698, 4.916, 6.684], [3.908, 6.428, 7.974], [5.936, 10.204, 7.975], [6.004, 4.039, 4.028], [6.059, 6.095, 1.946], [1.657, 5.522, 9.411], [0.413, 6.566, 4.898], [4.181, 8.812, 6.209], [5.93, 1.678, 5.646], [5.988, 8.23, 10.227], [3.463, 9.207, 8.981], [3.483, 7.005, 0.703], [0.902, 3.353, 1.037], [8.646, 7.666, 1.258], [0.856, 10.138, 7.862], [7.838, 6.329, 5.656], [9.96, 0.454, 0.617], [3.498, 4.591, 2.166], [1.597, 7.617, 7.304], [0.887, 6.008, 1.736], [5.114, 4.858, 10.066], [8.45, 9.263, 9.135], [9.27, 8.389, 6.669], [1.608, 2.887, 8.681], [3.277, 0.816, 6.718], [1.329, 4.165, 3.835]], "Si": [[4.235, 8.494, 0.166], [1.745, 2.531, 4.215], [1.748, 6.788, 0.38], [5.117, 5.315, 8.444], [6.745, 8.83, 8.785], [6.94, 4.829, 2.714], [4.743, 7.37, 6.712], [0.547, 7.989, 5.954], [4.483, 5.675, 1.176], [0.919, 1.556, 1.305], [0.737, 4.043, 9.607], [1.756, 8.841, 8.632], [1.786, 5.438, 5.027], [4.264, 9.806, 7.527], [1.698, 4.479, 2.152], [7.681, 7.97, 6.213], [1.624, 0.5, 6.434], [9.606, 8.952, 0.201], [2.09, 3.316, 7.124], [9.504, 6.418, 2.027], [9.574, 2.416, 6.063], [2.224, 6.106, 7.844], [9.163, 5.615, 4.815], [5.979, 3.385, 10.228], [9.361, 9.778, 7.7], [9.159, 2.028, 3.139], [6.906, 3.045, 5.184], [4.219, 1.9, 5.731], [6.873, 0.499, 6.553], [4.192, 4.099, 3.762], [6.803, 7.629, 1.411]]}}, "run_times": ["melt and quenches on learned NEPs in LAMMPS, and an anneal on PET-MAD-S 1.6, 6 runs (114 to 115 atoms): 3,246 to 4,299 s each on 4 vCPUs (Intel Xeon).", "r²SCAN+rVV10 relaxation in VASP, 6 runs (114 to 115 atoms): 468 to 993 s each on 16 vCPUs (AMD EPYC, Intel Xeon).", "r²SCAN response to a field in VASP, with no result, 2 runs: 67 to 96 s each on 16 vCPUs (AMD EPYC).", "r²SCAN+rVV10 elastic constants in VASP, 6 runs (114 to 115 atoms): 611 to 1,138 s each on 16 vCPUs (AMD EPYC, Intel Xeon).", "HSE06 levels in VASP, 4 runs (115 atoms): 116 to 723 s each on 16 vCPUs (AMD EPYC, Intel Xeon).", "r²SCAN optical spectrum in VASP, 4 runs (115 atoms): 363 to 844 s each on 16 vCPUs (AMD EPYC, Intel Xeon).", "r²SCAN response to a field in VASP, 2 runs (115 atoms): 499 to 716 s each on 16 vCPUs (Intel Xeon).", "r²SCAN response to a field in VASP (again, by damped steps, as the Born charges had missed their sum rule) (115 atoms): 3,501 s on 16 vCPUs (AMD EPYC).", "r²SCAN+rVV10 force constants in VASP, 2 runs (115 atoms): 657 to 735 s each on 16 vCPUs (AMD EPYC)."]}